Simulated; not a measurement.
{"title": "CH₃* + H* → CH₄(g), at two neighbouring rebonded atoms at a step's foot (Si–CH₃ and Si–H) on otherwise Cl-covered Si(001)-2×1 with rebonded SB steps", "sort": "recombinative desorption", "process": "epitaxy on Si from the vapour, or its doping, pretreatment or contamination", "equation": "CH₃* + H* → CH₄(g)", "surface": "Cl-covered Si(001)-2×1 with rebonded SB steps: a strip of the top layer, three dimers long, that repeats every eight surface spacings. The steps cross its dimer rows, and the lower terrace's first atoms are bonded to their edges. Each dangling bond bears Cl, except at the reacting site. The site is two neighbouring rebonded atoms at a step's foot (Si and Si), of which the first bears CH₃ and the second H. In the equation, * marks a group on the surface.", "series": [{"series": "recombinative desorption, as the face changes (reaction: CH₃* + H* → CH₄(g); crystal: Si; cover of the other sites: Cl)", "what_changes": "the face", "here": "(001)-2×1 with rebonded SB steps, at two neighbouring rebonded atoms at a step's foot (Si–CH₃ and Si–H)"}, {"series": "recombinative desorption, as the reaction changes (crystal: Si; face: (001)-2×1 with rebonded SB steps; cover of the other sites: Cl; site: two neighbouring rebonded atoms at a step's foot)", "what_changes": "the reaction", "here": "CH₃* + H* → CH₄(g), at two neighbouring rebonded atoms at a step's foot (Si–CH₃ and Si–H)"}, {"series": "recombinative desorption, as the cover of the other sites changes (reaction: CH₃* + H* → CH₄(g); crystal: Si; face: (001)-2×1 with rebonded SB steps; at two neighbouring rebonded atoms at a step's foot (Si–CH₃ and Si–H))", "what_changes": "the cover of the other sites", "here": "Cl"}, {"series": "recombinative desorption, as the site's atoms change (reaction: CH₃* + H* → CH₄(g); crystal: Si; face: (001)-2×1 with rebonded SB steps; cover of the other sites: Cl; site: two neighbouring rebonded atoms at a step's foot)", "what_changes": "the site's atoms", "here": "at two neighbouring rebonded atoms at a step's foot (Si–CH₃ and Si–H)"}], "method": {"slab": "The slab has 7 atomic layers, and was built at the bulk's r²SCAN+rVV10 lattice constants. Its lowest two layers are held, as is the underside's ending of H. The top's reconstruction and cover were chosen, and weren't tested against others. For this record DFT relaxed all but the 128 held atoms of the slab's 299 (Si₂₀₄CH₆₈Cl₂₆), in a periodic cell of 15.37 by 30.75 Å at 90° (4.73 nm²) that is 25 Å high.", "dft": "Plane-wave PAW DFT in our DFT code, with a cutoff of 510 eV (around which the plane waves fade out), the single k-point (0.25, 0.25), Gaussian smearing of 0.02 eV and a dipole correction. Each gas is one molecule in a box, at the same cutoff. Structures were converged on r²SCAN+rVV10's own forces, to 0.03 eV/Å unless a doubt says otherwise, by our optimiser, in which a learned potential only chooses the next point. Each energy is then a single point with a search for lower electronic states, magnetic ones included. The values in HSE06-D3(BJ), rev-vdW-DF2 and RPBE are such single points on r²SCAN+rVV10's structures, and not those methods' own minima or saddles. RPBE has no dispersion term, so can put a state that dispersion binds, as it does a large adsorbed molecule, far too high.", "search": "Paths were searched with the potential PET-MAD (PET-MAD-S 1.6, learned from r²SCAN without spin), with D3(BJ) added. From 1 choice of reacting atoms it relaxed 95 poses with the bonds half made, tried to climb from 1 of them to saddles, and drove the bonds from 10 other starts, and found 10 paths, repeats included. One of the lowest paths was then tried in DFT. Each saddle has a negative curvature in DFT, and was followed down on both sides. A lower path, or another reaction altogether, may exist.", "clusters": "A value “on a cluster” is the slab's in HSE06-D3(BJ), plus the named method's less HSE06-D3(BJ)'s on CH18Si9, which is cut from each structure around the reacting atoms, with H on its 14 cut bonds. A gas is its own cluster. Those runs are our DFT code's, all-electron and scalar-relativistic, with the functionals in x2c-TZVPPall with added diffuse functions, and with no counterpoise correction. CCSD(T) is on restricted Hartree–Fock orbitals, with a frozen core and frozen natural orbitals, in x2c-TZVPPall, and MP2 adds the step to x2c-QZVPPall with diffuse functions, without extrapolating. Whatever the cluster leaves out, such as most of a molecule's binding by dispersion, stays the hybrid's. As a test of the cut, the change from r²SCAN+rVV10 to HSE06-D3(BJ) in the barrier differs by 0.03 eV between cluster and slab, or 1% of that value.", "zero_point_terms": "They are harmonic, from the vibrations of 12 atoms at and around the reacting bonds, with all the others held. Each is for r²SCAN+rVV10's own states, and needn't suit a method whose value is between others."}, "known_errors": ["This sort of step missed our check against measurements. Against 6 measured barriers to the desorption of H₂ from Si, Ge and diamond, and of HCl and HBr from Ge, with zero-point terms added and the lowest of our mechanisms for each, r²SCAN+rVV10 was off by 0.33 eV on average (15% of their mean size), and too high in 4. On the same structures the error was 0.34 eV (15%) in HSE06-D3(BJ), 0.43 eV (19%) in rev-vdW-DF2, 0.49 eV (21%) in RPBE. Of 8 differences over 0.3 eV between those cases, r²SCAN+rVV10 had the right sign in 8, and was off by 0.63 eV (39%) on average. Most of the references rest on desorption peaks with an assumed prefactor, and are uncertain by about 15%. The largest misses, on diamond, are each for one mechanism. ", "In 94 random steps of this kind, a second search with two to four times the tries found a path more than 0.1 eV lower, or one with no barrier, in 6, where barriers averaged 1.0 eV. Six slower ones hadn't ended, and neither search can find a mechanism that wasn't among its routes.", "On our structures, mostly of non-metals, VASP's single points repeated 133 of r²SCAN+rVV10's barriers to 0.008 eV on average (1% of their mean size), and 159 reaction energies to 0.012 eV (1%). A finer k-mesh moved such values by under 0.01 eV on average (under 1%), and by 0.17 eV at most.", "Energies are electronic ones, extrapolated to no smearing, with no zero-point, thermal or entropy terms and no spin–orbit coupling. They hold for this slab and coverage, and the slab's size wasn't varied for this case."], "doubts": ["Some of these results are doubtful; see the notes after them."], "reacting_bonds": {"site_and_mechanism": "the two groups join and leave", "bonds_to_form": ["C296–H295"], "bonds_to_break": ["Si23–C296", "Si24–H295"]}, "outcome": "One saddle was found on the path.", "values": [{"quantity": "barrier", "definition": "The energy of the saddle less that of the surface before the step.", "eV": {"r²SCAN+rVV10": 3.01, "CCSD(T) on a cluster": 3.3, "HSE06-D3(BJ)": 3.0, "rev-vdW-DF2": 2.79, "RPBE": 2.82, "ωB97M-V on a cluster": 3.31}, "agreement": "The slab's 3 methods with dispersion span 0.22 eV, or 7% of r²SCAN+rVV10's value.", "zero_point_term_to_add_eV": {"r²SCAN+rVV10": -0.12}}, {"quantity": "reverse barrier", "definition": "The energy of the saddle less that of the path's end.", "eV": {"r²SCAN+rVV10": 0.97, "CCSD(T) on a cluster": null, "HSE06-D3(BJ)": 0.95, "rev-vdW-DF2": 0.77, "RPBE": 0.88, "ωB97M-V on a cluster": null}, "agreement": "The slab's 3 methods with dispersion span 0.20 eV, or 21% of r²SCAN+rVV10's value.", "zero_point_term_to_add_eV": {"r²SCAN+rVV10": -0.14}}, {"quantity": "reaction energy", "definition": "The energy of the products apart less that of the surface before the step. It's negative where the step releases energy. The surface after is the lowest of 3 relaxed forms.", "eV": {"r²SCAN+rVV10": 2.19, "CCSD(T) on a cluster": null, "HSE06-D3(BJ)": 2.22, "rev-vdW-DF2": 2.17, "RPBE": 1.77, "ωB97M-V on a cluster": null}, "agreement": "The slab's 3 methods with dispersion agree on the sign, and span 0.05 eV, or 2% of r²SCAN+rVV10's value. RPBE, without dispersion, has the same sign as r²SCAN+rVV10.", "zero_point_term_to_add_eV": {"r²SCAN+rVV10": -0.01}}, {"quantity": "reaction energy before anything leaves", "definition": "The energy of the path's end less that of the surface before the step.", "eV": {"r²SCAN+rVV10": 2.04, "CCSD(T) on a cluster": null, "HSE06-D3(BJ)": 2.05, "rev-vdW-DF2": 2.03, "RPBE": 1.94, "ωB97M-V on a cluster": null}, "agreement": "The slab's 3 methods with dispersion agree on the sign, and span 0.02 eV, or 1% of r²SCAN+rVV10's value. RPBE, without dispersion, has the same sign as r²SCAN+rVV10.", "zero_point_term_to_add_eV": {"r²SCAN+rVV10": 0.02}}, {"quantity": "desorption energy of what leaves", "definition": "The energy of the products apart less that of the path's end. It includes the surface's relaxation afterwards, and no barrier to it was searched for.", "eV": {"r²SCAN+rVV10": 0.15, "CCSD(T) on a cluster": null, "HSE06-D3(BJ)": 0.17, "rev-vdW-DF2": 0.14, "RPBE": -0.17, "ωB97M-V on a cluster": null}, "agreement": "The slab's 3 methods with dispersion agree on the sign, and span 0.03 eV, or 20% of r²SCAN+rVV10's value. RPBE, without dispersion, has the opposite sign to r²SCAN+rVV10.", "zero_point_term_to_add_eV": {"r²SCAN+rVV10": -0.02}}], "rate_constants": {"about": "log₁₀ of rates in s⁻¹ over one saddle at one site, by harmonic transition-state theory. Each takes its method's energies, and r²SCAN+rVV10's quantum vibrations of the atoms that the zero-point terms cover, with those under 50 cm⁻¹ raised to that. The spread is that of the methods with dispersion. It isn't the whole error, since tunnelling, other paths, anharmonic motion and the other atoms' entropy are left out. None is given where a barrier is too low for the theory, or from a molecule that the method binds by under 3kT. They haven't been checked against measurements, and aren't rates of growth or etching.", "tables": [{"of": "From the surface before the step over the saddle.", "rates": [{"celsius": 400, "log10_per_second": {"r²SCAN+rVV10": -8.6, "CCSD(T) on a cluster": -10.8, "HSE06-D3(BJ)": -8.5, "rev-vdW-DF2": -7.0, "RPBE": -7.2, "ωB97M-V on a cluster": -10.8}, "spread_in_decades": 3.8}, {"celsius": 600, "log10_per_second": {"r²SCAN+rVV10": -3.6, "CCSD(T) on a cluster": -5.2, "HSE06-D3(BJ)": -3.5, "rev-vdW-DF2": -2.3, "RPBE": -2.5, "ωB97M-V on a cluster": -5.3}, "spread_in_decades": 3.0}, {"celsius": 800, "log10_per_second": {"r²SCAN+rVV10": -0.4, "CCSD(T) on a cluster": -1.8, "HSE06-D3(BJ)": -0.3, "rev-vdW-DF2": 0.6, "RPBE": 0.5, "ωB97M-V on a cluster": -1.8}, "spread_in_decades": 2.4}, {"celsius": 1000, "log10_per_second": {"r²SCAN+rVV10": 1.8, "CCSD(T) on a cluster": 0.6, "HSE06-D3(BJ)": 1.8, "rev-vdW-DF2": 2.6, "RPBE": 2.5, "ωB97M-V on a cluster": 0.6}, "spread_in_decades": 2.0}]}]}, "notes": ["CCSD(T) on a cluster gave no energy for the path's end and the surface after the step. A closed shell or a doublet on the cluster can't stand for the slab's spin.", "ωB97M-V on a cluster gave no energy for the path's end and the surface after the step. A closed shell or a doublet on the cluster can't stand for the slab's spin."], "states": {"about": "All of these are r²SCAN+rVV10's, unless a key names another method. An atom's number is its place in the cell, and a bonded neighbour is any atom within about 1.3 times the sum of the covalent radii, which at a saddle can be a mere contact. Energies count from the surface before the step, with any arriving gas far away. An imaginary wavenumber is from DFT's curvature along a direction that the optimiser's model gave, so its size is a lower limit. Stiff vibrations are the harmonic ones above 1300 cm⁻¹, of the atoms around the reacting bonds alone. Bader's charges are left out where their basins were doubtful, and on a slab with covalent bonds between like atoms, where their signs can mislead. Löwdin's are on another scale, and are too positive by the electrons that their orbitals miss, as their mean shows. Atoms' moments are Hirshfeld's. A slab's gap and edges are those of the whole thin slab at its k-points, surface states and underside included, so they aren't the material's own. Those points omit Γ, so they can overstate even the slab's gap, and serve only to compare states. Where a molecule has no bound empty level, its LUMO is a state of its box. The dipole is the whole cell's, and is positive where its positive end is on top.", "in_order": [{"state": "the surface before the step", "is": "a minimum", "energy_eV": 0.0, "lengths_Å": {"C296–H295": 3.79, "Si23–C296": 1.88, "Si24–H295": 1.49}, "stiff_vibrations_per_cm": [1441, 1444, 2173, 3019, 3107, 3115], "bonded_neighbours_Å": {"Si23": "C296 1.88, Si55 2.39, Si54 2.40, Si27 2.51", "Si24": "H295 1.49, Si55 2.39, Si56 2.39, Si28 2.50", "H295": "Si24 1.49", "C296": "H299 1.09, H298 1.09, H297 1.09, Si23 1.88"}, "loewdin_charges_e": {"Si23": 0.41, "Si24": 0.18, "H295": -0.03, "C296": -0.72, "mean of all atoms": 0.04}, "gap_eV": {"r²SCAN+rVV10": 1.31, "HSE06-D3(BJ)": 1.76}, "band_edges_from_the_vacuum_eV": {"r²SCAN+rVV10": {"highest_filled": -6.13, "lowest_empty": -4.82}, "HSE06-D3(BJ)": {"highest_filled": -6.45, "lowest_empty": -4.69}}, "dipole_e_Å": -1.95}, {"state": "the path's start", "is": "a minimum", "energy_eV": 0.0, "lengths_Å": {"C296–H295": 3.79, "Si23–C296": 1.88, "Si24–H295": 1.49}}, {"state": "the saddle", "is": "a saddle", "energy_eV": 3.01, "lengths_Å": {"C296–H295": 1.33, "Si23–C296": 2.13, "Si24–H295": 2.02}, "angles_deg": {"Si23–C296–H295": 78, "Si24–H295–C296": 175}, "imaginary_wavenumber_per_cm": 1111, "stiff_vibrations_per_cm": [1390, 1425, 1461, 2744, 3037, 3127], "bonded_neighbours_Å": {"Si23": "C296 2.13, Si55 2.36, Si54 2.44, Si27 2.50", "Si24": "Si55 2.38, Si56 2.46, Si28 2.53", "H295": "C296 1.33", "C296": "H299 1.09, H298 1.09, H297 1.12, H295 1.33, Si23 2.13"}, "loewdin_charges_e": {"Si23": 0.34, "Si24": -0.12, "H295": 0.18, "C296": -0.69, "mean of all atoms": 0.04}, "gap_eV": {"r²SCAN+rVV10": 1.2, "HSE06-D3(BJ)": 1.6}, "dipole_e_Å": -1.84}, {"state": "the path's end", "is": "a minimum", "energy_eV": 2.04, "lengths_Å": {"C296–H295": 1.09, "Si23–C296": 3.78, "Si24–H295": 5.38}, "bonded_neighbours_Å": {"Si23": "Si55 2.37, Si54 2.38, Si27 2.50", "Si24": "Si55 2.37, Si56 2.38, Si28 2.50", "H295": "C296 1.09", "C296": "H298 1.09, H295 1.09, H299 1.09, H297 1.09"}, "loewdin_charges_e": {"Si23": 0.07, "Si24": 0.07, "H295": 0.2, "C296": -0.64, "mean of all atoms": 0.04}, "moments_muB": {"cell": 0.0, "Si24": -0.59, "Si23": 0.57}, "gap_eV": {"r²SCAN+rVV10": 1.14, "HSE06-D3(BJ)": 1.51}, "dipole_e_Å": -2.01}, {"state": "the surface after the step", "is": "a minimum", "bonded_neighbours_Å": {"Si23": "Si55 2.37, Si54 2.38, Si27 2.50", "Si24": "Si55 2.37, Si56 2.38, Si28 2.50"}, "loewdin_charges_e": {"Si23": 0.07, "Si24": 0.07, "mean of all atoms": 0.04}, "moments_muB": {"cell": 0.0, "Si24": 0.59, "Si23": -0.59}, "gap_eV": {"r²SCAN+rVV10": 1.15, "HSE06-D3(BJ)": 1.53}, "band_edges_from_the_vacuum_eV": {"r²SCAN+rVV10": {"highest_filled": -6.02, "lowest_empty": -4.86}, "HSE06-D3(BJ)": {"highest_filled": -6.26, "lowest_empty": -4.73}}, "dipole_e_Å": -2.06}, {"state": "the leaving gas", "is": "a molecule of CH₄", "lengths_Å": {"C296–H295": 1.09}, "bonded_neighbours_Å": {"H295": "C296 1.09", "C296": "H295 1.09, H297 1.09, H299 1.09, H298 1.09"}, "loewdin_charges_e": {"H295": 0.21, "C296": -0.65, "mean of all atoms": 0.04}, "homo_lumo_gap_eV": {"r²SCAN+rVV10": 9.73, "HSE06-D3(BJ)": 10.18}}]}, "structures": {"about": "Positions in Å of the reacting groups and the atoms that hold them, with the vacuum along +z. The slab is periodic in its plane, so two bonded atoms may be printed a cell apart. The minima and saddles are r²SCAN+rVV10's.", "the path's start": "Si23 7.71 10.60 13.80; Si24 11.51 10.62 13.74; Si27 7.74 13.11 13.58; Si28 11.48 13.12 13.58; Si54 5.79 9.88 12.56; Si55 9.60 9.86 12.53; Si56 13.44 9.88 12.55; H295 11.51 10.13 15.15; C296 7.74 9.99 15.57; H297 6.87 10.36 16.12; H298 7.71 8.90 15.59; H299 8.64 10.32 16.08", "the saddle": "Si23 7.89 10.65 13.60; Si24 11.35 10.58 13.94; Si27 7.76 13.14 13.56; Si28 11.45 13.08 13.58; Si54 5.81 9.86 12.61; Si55 9.73 9.87 12.35; Si56 13.33 9.88 12.66; H295 9.65 10.26 14.98; C296 8.47 10.05 15.56; H297 7.35 10.07 15.56; H298 8.69 9.01 15.81; H299 8.69 10.73 16.39", "the path's end": "Si23 7.70 10.64 13.71; Si24 11.52 10.64 13.71; Si27 7.74 13.14 13.59; Si28 11.48 13.14 13.57; Si54 5.77 9.87 12.55; Si55 9.61 9.83 12.55; Si56 13.45 9.87 12.54; H295 7.55 12.16 17.01; C296 6.51 11.87 17.08; H297 5.94 12.39 16.31; H298 6.41 10.79 16.94; H299 6.11 12.15 18.05"}, "notes_on_the_results": {"doubts": ["A further relaxation, which began with an unpaired electron on each lone dangling bond, lowered the path's end by 0.26 eV in r²SCAN+rVV10, and the values use that form. The way to it wasn't calculated, and any other state with two such bonds may be too high by about as much."]}, "run_times": ["relaxations with the learned potential PET-MAD and D3(BJ) (299 atoms): 62 s on 8 vCPUs (Intel Xeon).", "search for the step's paths with the learned potential PET-MAD and D3(BJ) (299 atoms): 4,962 s on 16 vCPUs (Intel Xeon).", "r²SCAN+rVV10 relaxation in our DFT code, with the learned potential PET-MAD choosing the steps, 5 runs (294 to 301 atoms): 219 to 761 s each on 16 vCPUs (AMD EPYC, Intel Xeon).", "a run of our DFT code that needed more memory, 6 runs (294 to 299 atoms): 183 to 1,417 s each on 16 vCPUs (AMD EPYC, Intel Xeon).", "r²SCAN+rVV10 single point in our DFT code, with a search for lower electronic states, 12 runs (294 to 299 atoms): 266 to 2,882 s each on 32 vCPUs (AMD EPYC 9755, Intel Xeon).", "r²SCAN+rVV10 search for saddles and their ends in our DFT code, with the learned potential PET-MAD choosing the steps (299 atoms): 2,466 s on 32 vCPUs (Intel Xeon).", "r²SCAN+rVV10 relaxation in our DFT code, with the learned potential PET-MAD choosing the steps, 4 runs (294 to 299 atoms): 319 to 1,883 s each on 32 vCPUs (AMD EPYC, Intel Xeon).", "r²SCAN+rVV10 relaxation of a molecule in our DFT code, with the learned potential PET-MAD choosing the steps (5 atoms): 54 s on 8 vCPUs (Intel Xeon).", "r²SCAN+rVV10 single point of a molecule in our DFT code, with a search for lower electronic states (5 atoms): 68 s on 8 vCPUs (Intel Xeon).", "rev-vdW-DF2 single point of a molecule in our DFT code, with a search for lower electronic states (5 atoms): 9 s on 8 vCPUs (AMD EPYC).", "RPBE single point of a molecule in our DFT code, with a search for lower electronic states (5 atoms): 6 s on 8 vCPUs (AMD EPYC).", "HSE06-D3(BJ) single point of a molecule in our DFT code, with a search for lower electronic states (5 atoms): 10 s on 8 vCPUs (AMD EPYC).", "rev-vdW-DF2 single point in our DFT code, with a search for lower electronic states (299 atoms): 324 s on 32 vCPUs (Intel Xeon).", "RPBE single point in our DFT code, with a search for lower electronic states (299 atoms): 923 s on 16 vCPUs (Intel Xeon).", "HSE06-D3(BJ) single point in our DFT code, with a search for lower electronic states (299 atoms): 2,106 s on 32 vCPUs (AMD EPYC 9755).", "rev-vdW-DF2 single points on 3 structures in our DFT code, with a search for lower electronic states (299 atoms): 2,034 s on 32 vCPUs (Intel Xeon).", "RPBE single points on 3 structures in our DFT code, with a search for lower electronic states (299 atoms): 1,383 s on 32 vCPUs (AMD EPYC 9755).", "HSE06-D3(BJ) single points on 3 structures in our DFT code, with a search for lower electronic states (299 atoms): 9,895 s on 60 vCPUs (Intel Xeon).", "r²SCAN+rVV10 force constants by finite differences in our DFT code, 2 runs (294 to 299 atoms): 7,241 to 7,975 s each on 32 vCPUs (AMD EPYC 9755, Intel Xeon).", "r²SCAN+rVV10 force constants by finite differences in our DFT code (5 atoms): 49 s on 8 vCPUs (AMD EPYC).", "r²SCAN+rVV10 force constants by finite differences in our DFT code, 2 runs (299 atoms): 4,142 to 7,676 s each on 16 vCPUs (Intel Xeon).", "single points of a molecule or a capped cluster in HSE06-D3(BJ), ωB97M-V, r²SCAN+rVV10, in a triple-zeta basis, in our DFT code, 3 runs (5 to 28 atoms): 5 to 50 s each on 8 vCPUs (AMD EPYC).", "CCSD(T) of a molecule or a capped cluster in a triple-zeta basis, with MP2 in a quadruple-zeta one, in our DFT code, 2 runs (28 atoms): 159 to 456 s each on 32 vCPUs (AMD EPYC, Intel Xeon).", "CCSD(T) of a molecule or a capped cluster in a triple-zeta basis, with MP2 in a quadruple-zeta one, in our DFT code (5 atoms): 12 s on 8 vCPUs (Intel Xeon)."]}